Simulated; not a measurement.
{"formula": "Ca2BiGaO6", "space_group": "P2_1/c", "property": "electric field gradients and quadrupole couplings", "method": {"name": "r²SCAN", "program": "dft", "known_error": "In our tests on 74 crystals, 83 quadrupole couplings of various elements lay typically 10% from the measured ones, and within 25% four times in five, though small ones can be far off."}, "notes": ["The gradients are for atoms at rest. Vzz is the tensor's principal value of largest size. A coupling is the size of eQVzz/h, for the isotope's tabulated quadrupole moment Q (Stone, IAEA, INDC(NDS)-0833, 2021, and for Bi arXiv:2503.19488). A site's number counts its element's sites in the structure's order. The gradients are calculated with harder PAW data than usual, which can change the gradients at elements other than Bi by about a tenth.", "Spin–orbit coupling is left out, which can move the gradients at and beside Bi. In our tests it moved some heavy elements' by next to nothing, and Bi's in Bi₂Se₃ by over half.", "The remaining notes are on the crystal's structure and ground state.", "The gap in r²SCAN is typically 20 to 30% too narrow, by our tests."], "caution": "Some of these results are doubtful; see the notes after them.", "structure": {"cell": {"a": 5.487, "b": 5.65, "c": 9.539, "beta": 124.71}, "sites": [["Ca", "4e", 0.2663, 0.0554, 0.7512], ["Bi", "2a", 0, 0, 0], ["Ga", "2d", 0.5, 0, 0.5], ["O", "4e", 0.1553, 0.0369, 0.2575], ["O", "4e", 0.2585, 0.6955, 0.0529], ["O", "4e", 0.3626, 0.2083, 0.0536]], "relaxed_in": "r²SCAN", "starting_structure": "a calculated one from the Alexandria database"}, "values": {"sites": {"Ca": {"Vzz_1e21_V_per_m2": -2.68, "asymmetry": 0.23, "isotope": "43Ca", "quadrupole_coupling_size_MHz": 2.64, "highest_NQR_line_MHz": 0.562}, "Bi": {"Vzz_1e21_V_per_m2": -4.81, "asymmetry": 0.87, "Vzz_axis": "at 41° to its shortest bond (to O)", "isotope": "209Bi", "quadrupole_coupling_size_MHz": 49.0, "highest_NQR_line_MHz": 7.65}, "Ga": {"Vzz_1e21_V_per_m2": -0.69, "asymmetry": 0.62, "isotope": "69Ga", "quadrupole_coupling_size_MHz": 2.83, "highest_NQR_line_MHz": 1.51}, "O1": {"Vzz_1e21_V_per_m2": 11.0, "asymmetry": 0.23, "isotope": "17O", "quadrupole_coupling_size_MHz": 6.84, "highest_NQR_line_MHz": 2.03}, "O2": {"Vzz_1e21_V_per_m2": 11.2, "asymmetry": 0.06, "isotope": "17O", "quadrupole_coupling_size_MHz": 6.92, "highest_NQR_line_MHz": 2.08}, "O3": {"Vzz_1e21_V_per_m2": 10.9, "asymmetry": 0.08, "isotope": "17O", "quadrupole_coupling_size_MHz": 6.73, "highest_NQR_line_MHz": 2.02}}}, "ground_state": {"method": "r²SCAN", "program": "dft", "energy_above_hull_meV_per_atom": 8, "magnetic_order": "none"}, "notes_on_the_results": {"notes": ["By Löwdin's projections, Bi's p orbital along the axis of Vzz holds 0.58 electrons, and the two across it 0.57 each on average. These counts move charge from anions to cations, so they compare only between sites with like neighbours, and to about 0.03 electron. In our tests an imbalance of under 0.2 electron followed the gradient poorly.", "Where the asymmetry is near 1, Vzz's sign and axis say little."]}, "run_times": {"this_property": ["r²SCAN single point with electric field gradients (20 atoms, 150 k-points, 800 eV cutoff): 20 s on 16 vCPUs (AMD EPYC).", "r²SCAN single point (20 atoms, 150 k-points): 11 s on 16 vCPUs (AMD EPYC).", "Together these used 8.3 vCPU-minutes."]}}